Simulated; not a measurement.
{"fragment": "CH", "formula": "CH", "covered_by": "Al*, 21 in the cell, or 15.3 a nm²", "face": "γ-TiAl(110)", "about": "Part of a network of reactions for the thermal atomic layer deposition of TiAl on itself. The slab was cut from the crystal at rev-vdW-DF2's lattice (a = 2.808, c = 4.064 Å), and is 8.4 Å thick, with its lowest 57% of atoms held and Al outermost. Its indices are those of the usual four-atom cell, whose a is √2 times that one. In rev-vdW-DF2 it had the lowest surface energy, by only 1 to 3%, of 8 endings of 5 low-index faces that aren't polar, each in its smallest cell, at chemical potentials midway between those of the film's equilibria with its two neighbouring solids. In rev-vdW-DF2's tests of this slab with Cl, CO and an adatom, a finer k-mesh than the energies' moved an energy of adsorption by up to 0.02 eV (1.3%), a wider cell (where the site was the same) by 0.02 eV (1.4%), and more held layers by 0.09 eV (6.0%), where the percentages are of those energies' mean size. The film is taken to be this form of the crystal, though it may grow in another, or be amorphous. The clean slab has no moment in rev-vdW-DF2, but r²SCAN+rVV10 has a magnetic state that is 5 meV an atom lower, which isn't used.", "method": "Plane-wave PAW DFT in our DFT code. rev-vdW-DF2 made the structures and vibrations, from starts that learned potentials proposed, and r²SCAN+rVV10, optB88-vdW and RPBE are single points on those structures. optB88-vdW is close kin to rev-vdW-DF2, so their agreement shows little. RPBE has no dispersion, so it binds large fragments too weakly, to the slab and to each other. A star marks what is adsorbed. Energies are electronic, with no zero-point energy unless they say so. PET-MAD ran with D3 dispersion. The slab is Al48Ti36, with its lowest 48 atoms held, in a cell of 1.37 nm² by 25 Å, with a dipole correction. Its k-mesh is 2×2 shifted for structures and 3×3 for energies, which are extrapolated from a Gaussian smearing of 0.2 eV. Each energy had a search for lower electronic states. rev-vdW-DF2's also tested for a magnet, and the other methods have spin only where it found one. In a bond or a structure the slab's atoms are marked (s) and the layer's (l), and z is from the slab's highest atom under the layer alone. Atoms count as bonded within 1.22 times the sum of their covalent radii plus 0.1 Å, and hollows of different stacking aren't told apart. Wavenumbers are with the slab held still, so by the reduced mass the stretch of a bond to one of its atoms is too low, by up to about half where that atom is much the lighter. The layer is held still too, so the stretch of a heavy atom's bond to one of its light atoms can be several times too low. The layer serves as the surface. Its atoms stay near their places in the lowest arrangement found in which all touch the slab, and none of the slab's moves by over about 1.8 Å. Each energy is taken against that layer alone. Whatever the equation names is added to the whole layer. Whether such a layer would form, or last at a process's temperature, isn't tested here.", "the_layer_alone_in_rev-vdW-DF2": {"copies_by_their_bonds": {"Al to 4 Al and 1 Ti": 12, "Al to 1 Al": 9}, "contacts_of_bonding_length_between_copies": {"Al–Al": 56}}, "known_errors": ["Against 9 binding energies of H, O and small molecules on Ru, Rh and Ir, derived from measurements, the mean absolute error was 0.33 eV (29% of the mean size) in rev-vdW-DF2, 0.49 (43%) in r²SCAN+rVV10, 0.33 (29%) in optB88-vdW and 0.29 (25%) in RPBE. In rev-vdW-DF2, all of them were too strong. RPBE's error is mostly that of NH₃ and two alkanes, which it binds too weakly or not at all. In rev-vdW-DF2, 7 differences between them of over 0.2 eV (0.61 on average) were 25% off, and 100% had the right sign. So rev-vdW-DF2 missed our pass mark (0.2 eV and 25%, with differences under 50% off and 85% right in sign). Trends between faces are barely tested. No measured case had a halogen, a precursor or a large ligand, or was on Mo or a compound.", "That check is of clean faces. Among spectators only two values were checked, water's binding among O on Ru and CO's barrier to burning among O on Rh (with 0.44 of a layer, against the measured 0.5), and the mean absolute error was 0.18 eV (20% of the mean size) in rev-vdW-DF2, 0.33 (37%) in r²SCAN+rVV10, 0.18 (21%) in optB88-vdW and 0.27 (30%) in RPBE. These are too few for a pass.", "A lower arrangement may exist. A fragment that is no step's reactant has seldom had such a start.", "Of 161 random states and tops on covered faces, a search twice as long from another seed found one lower by over 0.1 eV for 29 (18%), by 1.12 eV at most, and only a higher one for 25. It found one for 1 of the 2 that had none.", "In 14 random cases with no spin in the narrower cells, VASP's r²SCAN+rVV10 gave the saddles' heights over their two ends within 0.008 eV of this program's on average (1.0% of their mean size), and 0.04 eV at worst."], "search": "The learned potential PET-MAD relaxed 32 starts, and then 16 changes to the lowest. Another learned potential relaxed the lowest again, with more starts. DFT relaxed 4 of the proposed structures.", "reaction": "CH4(g) → CH* + 1.5 H2(g)", "its_energy_eV": {"covered": {"rev-vdW-DF2": 1.11, "r²SCAN+rVV10": 1.17, "optB88-vdW": 1.0, "RPBE": 1.53, "range": "0.53 eV, 44% of their mean size (0.17 eV without RPBE)", "signs": "agree"}, "clean": {"rev-vdW-DF2": 0.69, "r²SCAN+rVV10": 0.75, "optB88-vdW": 0.67, "RPBE": 1.13}}, "rise_from_the_clean_face_eV": {"rev-vdW-DF2": 0.42, "r²SCAN+rVV10": 0.42, "optB88-vdW": 0.33, "RPBE": 0.4, "range": "0.09 eV, 23% of their mean size (0.09 eV without RPBE)", "signs": "agree"}, "in_rev-vdW-DF2": {"bonded": "C to 3 Al", "bonded_on_the_clean_face": "C to 2 Al and 2 Ti", "bonds_to_the_slab_Å": {"C1–Al(l)": [1.96, 1.97, 2.03]}, "own_bonds_Å": {"C1–H2": 1.1}, "bader_charge_e": -2.06, "bader_charges_e": {"C1": -2.1, "H2": 0.04}, "work_function_eV": {"the_layer_alone": 4.4, "with_it": 4.32}, "wavenumbers_cm-1": "395 467 545 703 737 2980", "structure_Å": "C1 0.00 0.00 3.16; H2 -0.69 -0.01 4.02; Al(l) 1.01 -1.64 2.79; Al(l) 1.02 1.65 2.79; Al(l) -0.88 0.01 1.34"}, "run_times": ["a search for a fragment's layers with the learned potential PET-MAD (114 atoms): 3,559 s on 16 vCPUs (AMD EPYC).", "anneals by molecular dynamics, and relaxations with a learned potential, and not DFT (105 atoms): 98 s on one shared H100.", "relaxations with a learned potential, and not DFT, 2 runs (105 to 107 atoms): 1 to 3 s each on one shared H100.", "rev-vdW-DF2 relaxation of a slab in our DFT code, 9 runs (105 to 107 atoms): 53 to 222 s each on 16 vCPUs (AMD EPYC, Intel Xeon).", "rev-vdW-DF2 single point on a slab in our DFT code, with a search for lower electronic states, 4 runs (105 to 107 atoms): 73 to 512 s each on 16 vCPUs (AMD EPYC, Intel Xeon).", "a search for a fragment's poses with the learned potential PET-MAD (107 atoms): 800 s on 16 vCPUs (Intel Xeon).", "r²SCAN+rVV10 single point on a slab in our DFT code, with a search for lower electronic states, 2 runs (105 to 107 atoms): 165 to 316 s each on 16 vCPUs (AMD EPYC, Intel Xeon).", "optB88-vdW single point on a slab in our DFT code, with a search for lower electronic states, 2 runs (105 to 107 atoms): 53 s each on 16 vCPUs (AMD EPYC).", "RPBE single point on a slab in our DFT code, with a search for lower electronic states, 2 runs (105 to 107 atoms): 49 to 79 s each on 16 vCPUs (AMD EPYC, Intel Xeon).", "rev-vdW-DF2 force constants of an adsorbate by finite differences in our DFT code (107 atoms): 201 s on 16 vCPUs (AMD EPYC)."]}